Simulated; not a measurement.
{"molecule": "Ru(CO)4(PH3)", "what": "The cross section and rate for the ionisation of tetracarbonyl(phosphine)ruthenium by electrons, with its polarisability, in the gas", "formula": "C4H3O4PRu", "ligands": {"CO": "carbonyl", "PH3": "phosphine"}, "about": "Each species is calculated as one molecule in vacuum, in its lowest form found. Molecules are chosen to fill series, and some have never been made.", "series": ["The ions of M(CO)4(PH3), in the gas", "The ions of Ru(CO)4L (L neutral), in the gas", "The ions of Ru(CO)ₙ(PH3), in the gas"], "method": {"structure": "The lowest form found of the neutral, a singlet, from starts that the learned potential OrbMol-v2 proposed. It was relaxed in ωB97X-D3(BJ), in PySCF.", "cross_section": "The binary-encounter-Bethe (BEB) model of Kim and Rudd (Phys. Rev. A 50, 3954), a formula with no fitted constant, on the binding and kinetic energies of Hartree–Fock orbitals from PySCF 2.15.1. Those are in def2-TZVP. The level with the largest share (95%) of the orbital that ωB97X-D3(BJ)'s ion lacks is moved to ωB97M-V's vertical ionisation energy, as is any that lies above that, and the others keep Hartree–Fock's energies, which are often too deep. The rates depend strongly on those levels, so they're rougher than the peak. It's the total over all the ions that a collision gives, but leaves out excitation followed by autoionisation. Orbitals of like energies are listed together. Atoms beyond Ne have that basis uncontracted, and SBKJC core potentials, after Huo and Kim (Chem. Phys. Lett. 319, 576). Ionisation from those cores is left out.", "on_G₀W₀'s_levels": "The same sum, on ωB97X-D3(BJ)'s orbitals in that basis, with their binding energies from PySCF's G₀W₀ (density-fitted, by analytic continuation), and with no level moved. Each estimates a band of the photoelectron spectrum, without spin–orbit coupling, though beyond about 20 eV a real band often breaks up into satellites. Levels that DFT puts deeper than 40 eV only keep DFT's energies, and are marked so. A level's make-up is Löwdin's, in the free atoms' orbitals.", "dipole_and_polarisability": "ωB97M-V without its VV10 term, in PySCF, with all electrons in x2c-TZVPPall and diffuse functions. The polarisability is the electronic part alone, from the dipole in small static fields."}, "checks_against_measurements": ["On 1 measured peak cross section of a transition metal's compound, BEB on Hartree–Fock's levels is off by 0.30 Å² (2.0%), but that is too few to judge. BEB on G₀W₀'s levels is off by 9.7%.", "The rates, and the cross sections away from the peak, aren't checked.", "On 23 measured first photoelectron bands of transition metals' compounds (mostly closed shells), G₀W₀ is off by a mean of 0.25 eV (2.6%) and at most 0.7 eV, which passes the limit of 5% that was set beforehand. Their deeper levels aren't checked.", "On 16 measured polarisabilities (of hydrides, halides, three metallocenes and OsO4), ωB97M-V is off by a mean of 0.31 Å³ (3.6%), which passes the limit of 6% that was set beforehand, as do its trends. It had no case like this one, so this counts as unchecked."], "vertical_ionisation_energy_eV": {"ωB97M-V": 7.85, "PBE0-D3(BJ)": 7.95, "r²SCAN-D4": 8.0, "B2GP-PLYP-D3(BJ)": 8.17}, "Hartree–Fock_orbitals_[binding_eV,kinetic_eV,electrons]": [[8.4, 45.3, 2, "moved to the ionisation energy"], [8.9, 50.7, 2], [11.5, 60.2, 4], [13.6, 29.3, 2], [15.3, 24.9, 2], [15.4, 17.6, 2], [16.3, 49.8, 2], [16.9, 53.5, 6], [17.3, 50.3, 4], [17.8, 51.9, 6], [18.0, 49.8, 4], [19.2, 52.2, 2], [21.6, 68.6, 4], [22.1, 70.6, 2], [22.6, 61.6, 2], [24.5, 11.2, 2], [41.0, 77.5, 8], [60.6, 59.5, 6], [87.9, 37.2, 2], [309.8, 436.2, 8], [562.0, 794.4, 8]], "BEB_cross_section_Å²": {"8 eV": 0.027, "10 eV": 0.546, "12 eV": 1.23, "15 eV": 2.48, "20 eV": 5.58, "30 eV": 11.7, "50 eV": 17.3, "70 eV": 19.0, "100 eV": 19.1, "200 eV": 16.0, "500 eV": 9.84, "1000 eV": 6.08}, "its_peak": {"eV": 86, "Å²": 19.3}, "BEB_rate_coefficient_for_Maxwellian_electrons_m³_per_s": {"kT = 2 eV": {"value": 6.6e-16, "with_the_methods'_highest_and_lowest_ionisation_energies": [5.8e-16, 6.6e-16]}, "kT = 3 eV": {"value": 4.1e-15, "with_the_methods'_highest_and_lowest_ionisation_energies": [3.8e-15, 4.1e-15]}, "kT = 5 eV": {"value": 2.3e-14, "with_the_methods'_highest_and_lowest_ionisation_energies": [2.2e-14, 2.3e-14]}, "kT = 10 eV": {"value": 1.2e-13, "with_the_methods'_highest_and_lowest_ionisation_energies": [1.2e-13, 1.2e-13]}}, "on_G₀W₀'s_levels": {"G₀W₀_levels_[binding_eV,kinetic_eV,electrons,make-up]": [[7.8, 48.5, 2, "40% Ru 4d"], [8.0, 51.7, 2, "52% Ru 4d"], [9.7, 59.5, 2, "75% Ru 4d"], [10.0, 61.9, 2, "72% Ru 4d, 23% O 2p"], [12.4, 30.4, 2, "50% P 3p, 30% Ru 4d"], [14.0, 37.5, 2, "26% H 1s, 22% C 2s"], [14.4, 19.0, 2, "46% H 1s, 45% P 3p"], [14.7, 39.4, 2, "28% O 2p, 24% P 3p"], [14.7, 55.3, 2, "39% O 2p, 22% C 2p"], [15.3, 53.7, 8, "56% O 2p, 26% C 2p"], [15.6, 50.2, 2, "52% O 2p, 34% C 2p"], [16.1, 51.3, 8, "59% O 2p, 32% C 2p"], [16.6, 58.1, 2, "41% O 2p"], [18.5, 67.8, 4, "46% O 2p, 22% C 2s"], [19.0, 70.6, 2, "55% O 2p, 21% O 2s"], [19.3, 58.6, 2, "29% C 2s, 29% O 2p"], [21.8, 10.8, 2, "57% P 3s, 35% H 1s"], [34.2, 78.5, 4, "58% O 2s"], [34.9, 78.8, 4, "57% O 2s"], [53.7, 60.0, 6, "97% Ru 4p", "DFT's"], [77.1, 37.4, 2, "93% Ru 4s", "DFT's"], [283.2, 435.4, 8, "99% C 1s", "DFT's"], [525.2, 793.7, 8, "100% O 1s", "DFT's"]], "BEB_cross_section_Å²": {"8 eV": 0.0314, "10 eV": 0.751, "12 eV": 1.77, "15 eV": 3.43, "20 eV": 7.89, "30 eV": 15.0, "50 eV": 21.1, "70 eV": 22.7, "100 eV": 22.6, "200 eV": 18.7, "500 eV": 11.3, "1000 eV": 6.96}, "its_peak": {"eV": 82, "Å²": 22.9}, "BEB_rate_coefficient_for_Maxwellian_electrons_m³_per_s": {"kT = 2 eV": 9.5e-16, "kT = 3 eV": 5.8e-15, "kT = 5 eV": 3.2e-14, "kT = 10 eV": 1.5e-13}, "agreement": "Its first level, at 7.82 eV, is 1% below ωB97M-V's vertical ionisation energy without its spin–orbit shift. Its peak is 19% above that on Hartree–Fock's levels, and its rate at kT = 3 eV is 42% above theirs."}, "in_ωB97M-V": {"dipole_moment_D": 3.23, "mean_polarisability_Å³": 18.7}, "atoms_in_ωB97X-D3(BJ)_Å": "Ru 0.000 0.000 0.000; C 1.282 0.950 -1.095; O 2.018 1.511 -1.769; C -1.742 -0.615 -0.564; O -2.768 -0.968 -0.931; C -0.769 1.686 0.569; O -1.218 2.671 0.929; C 0.778 -1.691 -0.542; O 1.238 -2.692 -0.837; P 0.560 -0.461 2.193; H 1.805 -0.084 2.743; H -0.247 0.055 3.228; H 0.581 -1.802 2.629", "run_times": ["ωB97X-D3(BJ) relaxations of a neutral species, with its vibrations, and its single points in four functionals and with spin–orbit coupling, and its ions at that structure, its Hartree–Fock orbitals and its dipole in small fields, in PySCF (13 atoms): 1,227 s on 8 vCPUs (AMD EPYC).", "ωB97X-D3(BJ) single points of a neutral and its cation, with the neutral's Hartree–Fock orbitals and G0W0 levels, in PySCF (13 atoms): 136 s on 8 vCPUs (AMD EPYC)."]}